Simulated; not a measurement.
{"formula": "BaCa2Pt9", "space_group": "R-3m", "property": "relaxed structure and formation energy", "method": {"name": "r²SCAN", "program": "our DFT code", "known_error": "On alloys and other crystals with few anions or none in our tests, it missed measured formation enthalpies by 0.05 eV per atom and volumes by 1.5% on average. Its competing phases and elements may have used any of our builds. Put on one zero, their energies agreed within 0.13 meV per atom in nine of ten, but about one magnetic run in fifty ended in another state."}, "notes": ["A learned potential took the relaxation's first steps, and DFT finished it. No distortion of lower symmetry was looked for, except any that an order of spins or orbitals brings, so the crystal may be unstable against one.", "The values with spin–orbit coupling rest on a further run, with no atom moved. All the others leave it out. In our tests on six compounds, our DFT code and VASP differed by 0.01 eV per atom on average in the coupling's effect on the formation energy.", "The hull is built from a list of measured and predicted phases of these elements, in the same method. Most of those were relaxed by a learned potential and then loosely by DFT, which in a few left the potential's cell as it was.", "In our tests the cohesive energies of 22 transition metals missed by 0.4 eV per atom on average, and a compound carries its elements' errors in proportion.", "The states at the Fermi level are averaged over about 0.1 eV.", "A label such as Pt1 counts that element's sites, in the structure's order.", "The formation energy is relative to bcc Ba, fcc Ca and fcc Pt.", "Our list of phases has no other structure of this formula, so none was compared."], "values": {"formation_energy_eV_per_atom": -0.802, "energy_above_hull_meV_per_atom": 0, "cohesive_energy_eV_per_atom": 5.58, "band_gap_eV": 0.0, "states_at_fermi_level_per_eV_per_atom": 0.46, "unenhanced_sommerfeld_coefficient_mJ_per_K2_per_mol_of_atoms": 1.08, "density_g_per_cm3": 14.41, "volume_Å3_per_atom": 18.95, "magnetic_order": "none", "formation_energy_with_spin_orbit_eV_per_atom": -0.77, "band_gap_with_spin_orbit_eV": 0.0, "states_at_fermi_level_with_spin_orbit_per_eV_per_atom": 0.48, "dimensions_of_bonding": 3, "is_polar": false, "nearest_neighbours_Å": {"Pt–Pt": 2.67, "Ca–Pt": 3.12, "Ba–Pt": 3.16}, "neighbours": {"Ba": "18 Pt (6 at 3.16 and 12 at 3.54 Å) and 2 Ca at 3.73 Å", "Ca": "12 Pt (6 at 3.12, 3 at 3.21 and 3 at 3.23 Å), 3 Ca at 3.42 Å and 1 Ba at 3.73 Å", "Pt1": "6 Pt at 2.67 Å and 6 Ca at 3.23 Å [icosahedron]", "Pt2": "9 Pt (3 at 2.69, 3 at 2.79 and 3 at 3.16 Å) and 3 Ba at 3.16 Å", "Pt3": "7 Pt at 2.67 to 2.79 Å, 3 Ca (2 at 3.12 and 1 at 3.21 Å) and 2 Ba at 3.54 Å [icosahedron]"}, "lowest_mixture_of_other_formulas": [{"formula": "BaPt5", "space_group": "P6/mmm", "share_of_atoms": 0.5, "formation_energy_eV_per_atom": -0.566, "structure_is_from": "the Materials Project"}, {"formula": "CaPt2", "space_group": "Fd-3m", "share_of_atoms": 0.5, "formation_energy_eV_per_atom": -1.024, "structure_is_from": "the Materials Project"}], "energy_above_that_mixture_meV_per_atom": -7}, "structure": {"cell": {"a": 5.471, "c": 26.322}, "sites": [["Ba", "3a", 0, 0, 0], ["Ca", "6c", 0, 0, 0.1418], ["Pt", "3b", 0, 0, 0.5], ["Pt", "6c", 0, 0, 0.3315], ["Pt", "18h", 0.1653, 0.8347, 0.2482]], "relaxed_in": "r²SCAN", "before_relaxation": {"source": "a calculated one from the Alexandria database", "space_group": "R-3m", "cell": {"a": 5.529, "c": 26.417}, "sites": [["Ba", "3a", 0, 0, 0], ["Ca", "6c", 0, 0, 0.1416], ["Pt", "3b", 0, 0, 0.5], ["Pt", "6c", 0, 0, 0.3322], ["Pt", "18h", 0.165, 0.835, 0.2484]]}}, "notes_on_the_results": {"notes": ["The relaxed crystal is itself among the listed phases, one from Alexandria.", "No lower state came from starting with parallel spins."]}, "run_times": {"relaxation_and_ground_state": ["The learned potential PET-MAD, first guess at the structure, which DFT may not use (12 atoms): 16 s on 4 vCPUs (AMD EPYC).", "Our DFT code, r²SCAN single point, 5 runs (12 atoms): from 13 s (49 k-points, spin-polarised) to 33 s (500 k-points) on 4 vCPUs (AMD EPYC), summing to 1.8 min.", "Our DFT code, r²SCAN relaxation (12 atoms, 196 k-points, 5 steps): 10 s on 16 vCPUs (AMD EPYC).", "Our DFT code, r²SCAN single point with band energies (12 atoms, 196 k-points, bands at 98 k-points): 14 s on 16 vCPUs (AMD EPYC).", "Our DFT code, r²SCAN single point with density of states (12 atoms, 108 k-points, 864-point k-mesh for the density of states): 13 s on 16 vCPUs (AMD EPYC).", "Our DFT code, r²SCAN+SOC single point with density of states (12 atoms, 108 k-points, 864-point k-mesh for the density of states): 46 s on 16 vCPUs (AMD EPYC).", "Together these used 30 vCPU-minutes."]}}